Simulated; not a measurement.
{"formula": "YCu3Zn2", "space_group": "Cmmm", "property": "orbital make-up of the electronic states", "method": {"name": "r²SCAN, with Löwdin's projections of the states", "program": "our DFT code", "known_error": "In our tests on 61 crystals, our DFT code and VASP agreed within 0.05 eV on a centre and 1 point on a share nine times in ten, but another choice of orbitals often changes a share by 10 to 60% of itself, and typically moves a centre by 0.1 eV, or by 0.3 for an early metal's d and 0.7 for a metal's p."}, "notes": ["Our DFT code projects the states on free atoms' orbitals, made orthogonal by Löwdin's method, and our own script averages over energy, so counts and shares are approximate.", "A shell's centre is the mean energy of the middle 80% of its filled states, over all its element's atoms, and its marks are the means around their 10% and 90% points. Its count includes its share of the bonds, so a formally empty shell has one too.", "In our tests against measurement (in arXiv:1505.05245 and arXiv:2007.11150), r²SCAN put the d states of Zn and Cd 1.6 to 3.2 eV too high.", "Energies are from the Fermi level, and states are counted down to −12 eV, or −17 for Y 4d and Zn 3d. A shell may have gaps between its marks, so its centre is a mean and needn't be a level. Weight in a distant band can pull a mark far out, and the centre too.", "Densities of states are of both spins, and are converged to about 5%, except beside narrow peaks and in dips. Those at the Fermi level are averaged over about 0.1 eV, so beside a steep edge they take in its tail.", "The d shell of Y is wide enough to take in part of the neighbours' states, so its weight in the filled states and at the Fermi level can be too high."], "caution": "Some of these results are doubtful; see the notes after them.", "structure": {"cell": {"a": 5.092, "b": 8.726, "c": 4.125}, "sites": [["Y", "2a", 0, 0, 0], ["Cu", "2c", 0.5, 0, 0.5], ["Cu", "4i", 0, 0.3369, 0], ["Zn", "4f", 0.25, 0.25, 0.5]], "relaxed_in": "r²SCAN", "starting_structure": "a guess, made by putting other elements into another crystal's structure, and relaxing or resizing it with learned potentials"}, "values": {"filled_shells": {"Y 4d": {"electrons_per_atom": 2.5, "centre_eV": -2.29, "lower_mark_eV": -6.1, "upper_mark_eV": -0.2}, "Cu 3d": {"electrons_per_atom": 9.8, "centre_eV": -3.22, "lower_mark_eV": -4.2, "upper_mark_eV": -2.3}, "Zn 3d": {"electrons_per_atom": 10.0, "centre_eV": -7.47, "lower_mark_eV": -7.9, "upper_mark_eV": -7.0}}, "states_at_the_fermi_level_per_eV_per_atom": 0.53, "mean_states_per_eV_per_atom_in_ranges_from_the_fermi_level": {"−1.5 to 0 eV": 0.44, "−0.3 to 0 eV": 0.53, "0 to 0.3 eV": 0.51, "0 to 1.5 eV": 0.38}, "shares_at_the_fermi_level_percent": {"Y 4d": 41, "Cu 3d": 11, "Zn 3d": 1, "the rest": 47}, "states_at_the_fermi_level_per_eV_per_atom_of_its_element": {"Y 4d": 1.33, "Cu 3d": 0.12, "Zn 3d": 0.012}}, "ground_state": {"method": "r²SCAN", "program": "our DFT code", "energy_above_hull_meV_per_atom": 0, "magnetic_order": "none"}, "notes_on_the_results": {"notes": ["Within 1.5 eV of the Fermi level the density of states, per eV and atom and averaged over about 0.1 eV, is highest (0.55) at −0.05 eV. Within 1.5 eV of the Fermi level it is lowest (0.31) at +1.00 eV.", "The rest of the states lies in shells that aren't named, such as most elements' outer s, or in no orbital, as between the atoms. At the Fermi level it is so large that the named shells are a poor description. Most metals' empty p shells aren't projected on, so their neighbours' counts and shares take in part of that weight."]}, "run_times": {"this_property": ["Our DFT code, r²SCAN single point with density of states (6 atoms, 576 k-points, 3,600-point k-mesh for the density of states): 18 s on 16 vCPUs (AMD EPYC)."]}}